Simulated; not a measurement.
{"formula": "Na2PdO2", "space_group": "Immm", "property": "point defect", "of": {"defect": "Pd vacancy"}, "method": {"name": "HSE06 supercell at one k-point, with the atoms held where r²SCAN left them after a search in PBEsol, and corrected for its size", "program": "VASP 6.6.1, with our DFT code for the band gap and the permittivities, and pydefect 0.10.1 for the correction"}, "notes": ["Charges from +2 to −2 were calculated, in a supercell of 60 atoms whose images lie 9.5 Å apart. There, at one mean-value k-point, away from Γ, VASP relaxed 22 defect structures with PBEsol, and then, with r²SCAN, the best at each charge that the defect held. A relaxation stops, often at its first step in the second functional, once it is predicted to gain under 4 meV more in the first or 8 meV in the second, and that gain is counted. One that runs out of steps may have up to 50 meV left. The size correction (after Kumagai and Oba) uses a static permittivity of 5.4 to 10.6 by axis.", "The remaining notes are on the crystal's structure and ground state.", "In our tests on compounds of Rh, Ir, Pd, Pt or Au with oxygen or a halogen, the gap in r²SCAN was typically 30 to 50% narrower than HSE06's, which may itself be too wide."], "caution": "Some of these results are doubtful; see the notes after them.", "structure": {"cell": {"a": 3.071, "b": 4.549, "c": 9.63}, "sites": [["Na", "4i", 0, 0, 0.3201], ["Pd", "2a", 0, 0, 0], ["O", "4j", 0.5, 0, 0.14]], "relaxed_in": "r²SCAN", "starting_structure": "a calculated one, made by putting other elements into a structure from the Materials Project or the Crystallography Open Database and relaxing it with the learned potential PET-OMat"}, "values": {"stable_charges": null, "transition_levels": null}, "ground_state": {"method": "r²SCAN", "program": "our DFT code", "energy_above_hull_meV_per_atom": 0, "magnetic_order": "none"}, "notes_on_the_results": {"notes": ["VASP then ran HSE06 on four of the defect's structures and on the perfect cell, with the atoms held. Those are the states that were stable in r²SCAN or might become so, and the hybrid hasn't tested any other charge. The valence-band top is the perfect cell's highest level, moved by r²SCAN's step from its k-point to the true top, and the gap of 3.1 eV is HSE06's by our DFT code.", "Its levels in HSE06 aren't settled, since not every run finished soundly.", "Counting from the valence-band top, the study from r²SCAN's energies, in the same gap, has (0/−1) at 0.96 eV; (−1/−2) at 2.12 eV.", "These further numbers aren't settled. By HSE06's own states, at −1 and −2, (−1/−2) lies 1.33 eV below the conduction-band bottom."], "on_the_method": {"known_error": "This sort of defect wasn't checked systematically, but donors' levels deeper than 0.1 eV were 0.3 eV from measured ones on average, and anion vacancies' 0.5 eV."}}, "run_times": {"this_property": ["Our DFT code, r²SCAN single point (5 atoms, 135 k-points): 7 s on 4 vCPUs (Intel Xeon).", "Our DFT code, HSE06 single point with band energies (5 atoms, 135 k-points, bands at 7 k-points): 34 s on 16 vCPUs (Intel Xeon).", "Our DFT code, r²SCAN single point with band energies (5 atoms, 384 k-points, bands at 4 k-points): 8 s on 4 vCPUs (Intel Xeon).", "Our DFT code, r²SCAN DFPT Γ-point phonons, permittivity and Born charges with their ground state (5 atoms, 240 k-points, further k-points of its own for the field's response): 12 s on 16 vCPUs (Intel Xeon).", "pydefect, finite-size charge corrections, 30 runs: 2 to 5 s each on 4 vCPUs (AMD EPYC), summing to 81 s.", "Its runs, timed or not, include those on the perfect crystal, and the semilocal search for the defect's structures."]}}